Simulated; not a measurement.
{"formula": "SrLa3Mn3CrO12", "space_group": "R3", "property": "electric field gradients and quadrupole couplings", "method": {"name": "r²SCAN+U (U = 1.7 eV on Mn and 1 eV on Cr)", "program": "dft", "known_error": "In our tests on 74 crystals, none a known magnet or with a U, 83 quadrupole couplings lay typically 10% from the measured ones, but small ones can be far off, and in four salts with nearly degenerate d orbitals Fe's Mössbauer splittings were mostly 1.6 to 3 times too large."}, "notes": ["The gradients are for atoms at rest. Vzz is the tensor's principal value of largest size. A coupling is the size of eQVzz/h, for the isotope's tabulated quadrupole moment Q (Stone, IAEA, INDC(NDS)-0833, 2021). A site's number counts its element's sites in the structure's order.", "The gradients are those of the magnetic state, whose order, uneven filling of the orbitals or slight distortion can give a site a gradient or an asymmetry that the structure's symmetry forbids. Where it makes a site's atoms differ, the largest is given. An NQR line leaves out the hyperfine field of that order, which would split it.", "The remaining notes are on the crystal's structure and ground state.", "In our tests on oxides, the gap in r²SCAN with a U missed measured ones by 0.5 eV on average, and was about as often too wide as too narrow.", "r²SCAN+U can choose the wrong magnetic order, or give one to a crystal that really has none."], "values": {"sites": {"Sr": {"Vzz_1e21_V_per_m2": 3.95, "asymmetry": 0.0, "isotope": "87Sr", "quadrupole_coupling_size_MHz": 29.1, "highest_NQR_line_MHz": 4.85}, "La1": {"Vzz_1e21_V_per_m2": 5.14, "asymmetry": 0.0, "isotope": "139La", "quadrupole_coupling_size_MHz": 25.6, "highest_NQR_line_MHz": 5.49}, "La2": {"Vzz_1e21_V_per_m2": 4.01, "asymmetry": 0.0, "isotope": "139La", "quadrupole_coupling_size_MHz": 20.0, "highest_NQR_line_MHz": 4.28}, "La3": {"Vzz_1e21_V_per_m2": 6.78, "asymmetry": 0.0, "isotope": "139La", "quadrupole_coupling_size_MHz": 33.8, "highest_NQR_line_MHz": 7.23}, "Mn1": {"Vzz_1e21_V_per_m2": -0.31, "asymmetry": 0.0, "Vzz_axis": "along c", "isotope": "55Mn", "quadrupole_coupling_size_MHz": 2.45, "highest_NQR_line_MHz": 0.735}, "Mn2": {"Vzz_1e21_V_per_m2": 0.148, "asymmetry": 0.0, "Vzz_axis": "along c", "isotope": "55Mn", "quadrupole_coupling_size_MHz": 1.18, "highest_NQR_line_MHz": 0.353}, "Mn3": {"Vzz_1e21_V_per_m2": 0.26, "asymmetry": 0.0, "Vzz_axis": "along c", "isotope": "55Mn", "quadrupole_coupling_size_MHz": 2.07, "highest_NQR_line_MHz": 0.621}, "Cr": {"Vzz_1e21_V_per_m2": 0.52, "asymmetry": 0.0, "isotope": "53Cr", "quadrupole_coupling_size_MHz": 1.9, "highest_NQR_line_MHz": 0.951}, "O1": {"Vzz_1e21_V_per_m2": 5.9, "asymmetry": 0.19, "isotope": "17O", "quadrupole_coupling_size_MHz": 3.66, "highest_NQR_line_MHz": 1.09}, "O2": {"Vzz_1e21_V_per_m2": 8.76, "asymmetry": 0.34, "isotope": "17O", "quadrupole_coupling_size_MHz": 5.42, "highest_NQR_line_MHz": 1.59}, "O3": {"Vzz_1e21_V_per_m2": 5.93, "asymmetry": 0.09, "isotope": "17O", "quadrupole_coupling_size_MHz": 3.67, "highest_NQR_line_MHz": 1.1}, "O4": {"Vzz_1e21_V_per_m2": 8.04, "asymmetry": 0.06, "isotope": "17O", "quadrupole_coupling_size_MHz": 4.98, "highest_NQR_line_MHz": 1.49}}}, "structure": {"cell": {"a": 5.517, "c": 26.697}, "sites": [["Sr", "3a", 0, 0, 0.0002], ["La", "3a", 0, 0, 0.252], ["La", "3a", 0, 0, 0.4993], ["La", "3a", 0, 0, 0.7481], ["Mn", "3a", 0, 0, 0.3752], ["Mn", "3a", 0, 0, 0.6252], ["Mn", "3a", 0, 0, 0.8744], ["Cr", "3a", 0, 0, 0.1249], ["O", "9b", 0.0033, 0.5577, 0.4999], ["O", "9b", 0.0103, 0.5451, 0.0012], ["O", "9b", 0.114, 0.3405, 0.085], ["O", "9b", 0.1169, 0.3399, 0.5806]], "relaxed_in": "r²SCAN+U (U = 1.7 eV on Mn and 1 eV on Cr)", "starting_structure": "a calculated one from the Alexandria database"}, "ground_state": {"method": "r²SCAN+U", "program": "dft", "energy_above_hull_meV_per_atom": 9, "magnetic_order": "ferrimagnetic"}, "notes_on_the_results": {"notes": ["By Löwdin's projections, Mn1's d orbitals hold 5.01 electrons, and dxy + dx²−y² − (dxz + dyz)/2 − dz² is −0.01, with z along the axis of Vzz; Mn2's d orbitals hold 5.13 electrons, and dxy + dx²−y² − (dxz + dyz)/2 − dz² is 0.00, with z along the axis of Vzz; Mn3's d orbitals hold 5.01 electrons, and dxy + dx²−y² − (dxz + dyz)/2 − dz² is −0.02, with z along the axis of Vzz. These counts move charge from anions to cations, so they compare only between sites with like neighbours, and to about 0.03 electron. A positive imbalance makes Vzz more positive, but uneven p orbitals, which aren't counted, often outweigh it."]}, "run_times": {"this_property": ["r²SCAN+U single point with electric field gradients (20 atoms, 196 k-points, spin-polarised): 38 s on 16 vCPUs (AMD EPYC).", "r²SCAN+U single point (20 atoms, 196 k-points, spin-polarised): 41 s on 16 vCPUs (AMD EPYC).", "Together these used 21 vCPU-minutes."]}}